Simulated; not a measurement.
{"formula": "Sr2MgPd2", "space_group": "Fdd2", "property": "electric field gradients and quadrupole couplings", "method": {"name": "r²SCAN", "program": "our DFT code", "known_error": "In our tests on 74 crystals, 83 quadrupole couplings of various elements lay typically 10% from the measured ones, and within 25% four times in five, though small ones can be far off."}, "notes": ["The gradients are for atoms at rest. Vzz is the tensor's principal value of largest size. A coupling is the size of eQVzz/h, for the isotope's tabulated quadrupole moment Q (Stone, IAEA, INDC(NDS)-0833, 2021).", "The gradient at Pd is what is left of large parts that cancel. In our repeats of gradients over 0.3 × 10²¹ V/m² that passed our other checks, our DFT code's and VASP's sizes differed by over a quarter at 3 of 36 sites of Pd and 12 of 55 of Pt."], "caution": "Some of these results are doubtful; see the notes after them.", "values": {"sites": {"Sr": {"Vzz_1e21_V_per_m2": 5.52, "asymmetry": 0.61, "isotope": "87Sr", "quadrupole_coupling_size_MHz": 40.7, "highest_NQR_line_MHz": 6.57}, "Mg": {"Vzz_1e21_V_per_m2": -1.91, "asymmetry": 0.16, "Vzz_axis": "at 24° to its shortest bond (to Pd)", "isotope": "25Mg", "quadrupole_coupling_size_MHz": 9.2, "highest_NQR_line_MHz": 2.75}, "Pd": {"Vzz_1e21_V_per_m2": -10.4, "asymmetry": 0.3, "isotope": "105Pd", "quadrupole_coupling_size_MHz": 166, "highest_NQR_line_MHz": 49.0}}}, "structure": {"cell": {"a": 10.529, "b": 16.262, "c": 6.043}, "sites": [["Sr", "16b", 0.0799, 0.1994, 0], ["Mg", "8a", 0, 0, 0.2696], ["Pd", "16b", 0.0826, 0.1274, 0.5067]], "relaxed_in": "r²SCAN", "starting_structure": "a calculated one, made by putting other elements into a structure from the Materials Project or the Crystallography Open Database and relaxing it with the learned potential PET-OMat"}, "ground_state": {"method": "r²SCAN", "program": "our DFT code", "energy_above_hull_meV_per_atom": 9, "magnetic_order": "none"}, "notes_on_the_results": {"notes": ["At Sr and Pd, a coarser mesh of k-points may change the gradient by up to a quarter, or by 0.04 × 10²¹ V/m² where it is small.", "The remaining notes are on the crystal's structure and ground state.", "Another structure of this formula, one built by analogy with a form of Ca₂MgPd₂, in space group Immm, lies 5 meV per atom below the crystal."]}, "run_times": {"this_property": ["Our DFT code, r²SCAN single point with electric field gradients, 2 runs (10 atoms): 21 s (768 k-points) and 49 s (1,500 k-points) on 16 vCPUs (AMD EPYC)."]}}